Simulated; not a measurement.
{"formula": "Sr2ScWO6", "space_group": "P-1", "property": "magnetic ordering temperature, exchange couplings and magnons", "method": {"name": "r²SCAN+U (U = 3 eV on W) fit to collinear orders' energies, with a classical Monte Carlo", "program": "The DFT code and UppASD 6.0.2", "known_error": "On oxides and fluorides with a U it was mostly too low, and came within a quarter of the measured ordering temperature for 7 of 9 in our first test but only 1 of 11 in a second, where it gave 0.1 to 2 times the measured one, and it was far too high for a ferromagnetic iodide."}, "notes": ["These values belong to the calculated collinear order, which may well not be the real one, and another order would have others.", "The couplings are from the energies of collinear orders, with the relaxed crystal held. 21 runs were made, in cells of up to 40 atoms. The k-meshes have 16 to 36 points.", "The magnons are from linear spin-wave theory without anisotropy.", "The Curie–Weiss temperature is much rougher than an ordering temperature, and can have the wrong sign where couplings compete.", "A coupling's neighbours are the number of such pairs that an atom of its first site has, on average.", "With the same couplings, quantum spins S would have mean-field and Curie–Weiss temperatures (S + 1)/S times as large as these classical ones.", "With a U the couplings and magnons may still be too strong. Classical spins order too low, which can hide that in the temperature.", "The values leave out spin–orbit coupling.", "The remaining notes are on the crystal's structure and ground state.", "The crystal's structure is within 0.1 Å of space group C2/m.", "The gap in r²SCAN+U may be too narrow, but a U on Mo or W can also open a gap in a crystal that is really a metal.", "The magnetic orders were compared without spin–orbit coupling, which is strong on W, and can change which is lowest.", "r²SCAN+U can choose the wrong magnetic order, or give one to a crystal that really has none.", "A U can give moments to a compound with one d electron that really has none, as it does the metal SrVO₃, and VO₂, whose ions really pair.", "With a U, an order of the d orbitals can distort a crystal far more than it really does."], "caution": "Some of these results are doubtful; see the notes after them.", "structure": {"cell": {"a": 5.654, "b": 5.661, "c": 5.662, "alpha": 119.35, "beta": 118.98, "gamma": 91.38}, "sites": [["Sr", "2i", 0.2424, 0.7507, 0.4921], ["Sc", "1a", 0, 0, 0], ["W", "1e", 0.5, 0.5, 0], ["O", "2i", 0.2173, 0.7085, 0.9989], ["O", "2i", 0.2219, 0.2203, 0.5089], ["O", "2i", 0.3266, 0.2589, 0.0603]], "relaxed_in": "r²SCAN+U (U = 3 eV on W)", "starting_structure": "a calculated one from the Alexandria database"}, "values": {"neel_temperature_K": 49, "mean_field_temperature_K": 100, "curie_weiss_temperature_K": -97, "model_keeps_the_order": true, "magnon_bandwidth_meV": 53, "fastest_magnon_speed_km_per_s": 34, "slowest_magnon_speed_km_per_s": 1.9, "mean_spins_with_what_they_induce_μB": {"W": 1.0}, "chief_couplings": [{"pair": "W–W", "distance_Å": 5.66, "neighbours": 2, "spins": "parallel", "J_meV": 0.22}, {"pair": "W–W", "distance_Å": 5.66, "neighbours": 2, "spins": "opposed", "J_meV": 0.16}, {"pair": "W–W", "distance_Å": 5.72, "neighbours": 2, "spins": "opposed", "J_meV": -7.49}, {"pair": "W–W", "distance_Å": 5.74, "neighbours": 2, "spins": "opposed", "J_meV": -5.42}]}, "ground_state": {"method": "r²SCAN+U", "program": "dft", "energy_above_hull_meV_per_atom": 0, "magnetic_order": "antiferromagnetic"}, "notes_on_the_results": {"notes": ["They are fitted to E = −Σ J e·e over pairs of unit vectors, so a positive J favours parallel spins. There are 7 couplings, out to 7.9 Å, which take in those of longer bonds. Of the couplings, 3 are too small to tell from none, and taken as none. The fit misses the energies by 0.15 meV per spin, where those energies span 26 meV per spin.", "All of one atom's couplings add up to: W +25.9 meV. In such a sum each counts as positive where it favours this order. In the model, parallel spins lie 26 meV per spin above this order, with the structure held.", "In the model this order is stable against every small turn, so no spiral, canting or other order lies lower.", "In one direction its order has next to no stiffness, since its layers or chains are hardly coupled or since couplings cancel, and a lone layer or chain of such spins never quite orders. So the Monte Carlo's figure is only an estimate: the temperature at which the order spreads across the finite sample that was simulated, or across one of its layers. Whether and where the real crystal orders would depend on its anisotropy and on quantum fluctuations, which are left out.", "The remaining notes are on the crystal's structure and ground state.", "The crystal's relaxation began in space group C2/m with 10 atoms in the primitive cell, and didn't keep that symmetry.", "The lowest calculated mixture of competing phases rests on the fitted energy of W, with which that metal's compounds are usually off by 0.1 eV for each of its atoms, and seldom by over 0.3. Alloys and other metal-rich compounds of W are left out in r²SCAN+U, and one of them might lower the mixture.", "The pattern of the opposed spins is in doubt, since the order that was lowest in rougher runs seems to lack a change of structure by which the ground state gained."]}, "run_times": {"this_property": ["r²SCAN+U single point, 21 runs (spin-polarised): from 10 s (20 atoms, 36 k-points) to 30 s (40 atoms, 3×3×3 k-mesh) on 16 vCPUs (AMD EPYC), summing to 8.0 min.", "UppASD, classical Heisenberg Monte Carlo temperature scan with the model's ground state and spin waves (2 spins and 8 couplings per cell, supercells of some thousands of spins): 25 s on 16 vCPUs (Intel Xeon).", "Together these used 2.2 vCPU-hours."]}}